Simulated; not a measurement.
{"title": "A matched pair for the selective deposition of P-doped Si: PH₃, with no inhibitor, on Cl-terminated Si and on SiO₂", "precursor": "PH₃ [phosphine]", "series": ["Selective deposition: PH₃ [phosphine], with no inhibitor, on two surfaces. The first is each member in turn, and the second is amorphous SiO₂ with 4.1 OH per nm²", "Selective deposition: each precursor, with no inhibitor, on two surfaces. The first is Si(100)-(2×1), with one Cl on each dimer atom, and the second is amorphous SiO₂ with 4.1 OH per nm²"], "method": "Plane-wave PAW DFT, on periodic slabs. Learned potentials quenched any glass and proposed the poses and paths, and r²SCAN+rVV10 refined the lowest, so it gives the structures, bond lengths and charges. The other functionals' energies are single points on those structures, with hybrids only where the slab has a gap. A lower pose or path may exist, and only a few sorts of first reaction were searched.", "known_errors": "Such calculations failed our test of whether they predict a measured selectivity. A kinetic rule, which we fixed beforehand, turned their energies into a call of growth on one surface, on the other, or with no selectivity. It was right for 22 of 50 published cases (44%), where always saying “no selectivity” is right for 25. Of the 25 selective cases it got 6 and had 3 backwards, and it called 9 of the other 25 selective. Where all the functionals agreed it was right for 19 of 38. On 24 further cases it got 11, as does that same guess. This tests the slabs, the energies and that rule together, and says nothing of any one energy's accuracy. The simpler comparisons of rates that are given here weren't tested themselves, and neither they nor the methods' agreement should be read as a forecast of whether or where a film grows. Each surface is one small, ideal patch, which is taken to stay as it is. A rate is that of the most reactive site that was found, however scarce, so a face with few such sites can seem as reactive as one with many. Steps, grain boundaries, dirt, later reactions, the precursor's decomposition in the gas and the growth of nuclei are left out, so a ratio of first steps' rates isn't a film's selectivity. This method's transition states missed our check against measurements: r²SCAN+rVV10 put 18 of 19, mostly of small molecules on silicon and metals, lower against the gas than experiments do, and was off by 0.38 eV on average (76% of their mean size, or 3.7 decades in a rate at 250 °C), and rev-vdW-DF2 by 0.30 eV (59%). A second check judged r²SCAN+rVV10's mean errors by pass marks that we fixed beforehand. Its measurements are mostly of small molecules, and its desorptions mostly of weakly bound ones, near 200 K. The 55 free-energy barriers to desorption from metals were 22% off, mostly too high, which passes, but is no better than guessing one value for all (rev-vdW-DF2 was 30% off, mostly too low, and misses). Without Au and Ag r²SCAN+rVV10's error is 32%, which would miss. The 31 on bare oxides and graphite were 18% off, which passes (rev-vdW-DF2 was 29% off, and misses). The 20 prefactors of desorption were 1.5 decades off, mostly too high, which only just passes, but is no better than guessing one value for all. The 16 free-energy barriers to a first reaction on metals were 26% off, mostly too low, which misses (rev-vdW-DF2 was 26% off, mostly too low, and misses). The 14 free-energy barriers to a layer's decomposition on metals were 51% off, mostly too high, which misses, and is no better than guessing one value for all (rev-vdW-DF2 was 50% off, and misses). The worst was four times too high, in a perfect layer that left its fragments no free site, and 3 more layers gave no value. The 10 chances that a precursor reacts at a collision were 4.2 decades off, too high in 8, which misses, and is no better than guessing one value for all (rev-vdW-DF2 was 4.0 decades off, too high in 8, and misses). About half of those references are our estimates from the dose that saturates a face, whereas the calculation is for its best site. The 12 chances that H₂ or CH₄ reacts at a collision with a metal were 1.6 decades off, too high in 12, which passes (rev-vdW-DF2 was 1.0 decades off, too high in 10, and passes). The 43 full layers' densities were 27% off, which misses. On metals the outcome was right for 42 of 43 molecules that react on heating, and 18 of 27 that leave whole, which misses. Another 5 of its slowest cases hadn't ended. No rate was checked for a precursor of Mo, Ru or Hf, on a native oxide, or for any precursor on a layer. The SiO₂ slab isn't in its lowest form. The values here count from the slab as it was prepared, unless they say otherwise.", "definitions": "Energies are electronic ones, in eV, with no zero-point term. A binding energy, a top and a reaction energy count from the surface and the molecule apart, and are negative where they lie lower. A reaction's top is its highest saddle, or what stands in for one, and its products may lie higher still. Its barrier is that top above the whole molecule's bound state, as it's given. No barrier was searched between that state and the gas or a path's start, so the desorption barrier is taken as the binding's size. A reaction's values are those of the site where its path was followed, and its product may lie lower at another. A table of the fastest reaction's rates takes each method's own fastest at each temperature. A star marks what is bound to the surface, and ·H a molecule or ligand that has taken up a hydrogen.", "rates": {"about": "Rates are by transition-state theory, from each named method's energies on r²SCAN+rVV10's structures, with a value for each temperature. The spread is the range of the methods' logarithms. rev-vdW-DF2 and optB88-vdW are close kin, so their agreement shows little. Gases are ideal, with their translation, rigid rotation, symmetry number and spin. Calculated vibrations are r²SCAN+rVV10's harmonic ones, of the whole molecule and of the surface's light atoms that it engages. A small imaginary one counts as real, and any under 50 cm⁻¹ is raised to that. Estimated vibrations come from a rule of ours, which turns a gas's rigid motions into soft vibrations and is fitted to calculated ones, so their prefactors are only typical ones. On 919 calculated states, most of them outside that fit, it misses the free energy's thermal part by 12% on average (about 13-fold in a rate at 280 °C), and by far more with bulky ligands, so it's shifted to match a like calculated state where there is one. Every site is taken to cover 0.2 nm², to match the calculated one, to ignore its neighbours and to trap each molecule that strikes it while it's empty. Desorption follows from that by detailed balance. “At once” marks a constant over kT/h, about 10¹³ s⁻¹, where this theory fails and no spread is given. A reaction's rate is how fast an unreacted site is converted for good, if that were its only reaction. A product can fall back until its by-product leaves, or until a further step uses it up, which is assumed to take a second. Only the time that a site spends unreacted is counted, so a rate can exceed that step's. The rate includes the wait for a molecule, so it can't exceed the collisions, and methods that all reach that limit may still differ on the barrier. Tunnelling, other conformers and a weakly bound molecule's free gliding are left out, so the spread isn't the whole error. These are single steps on an ideal face, and not rates of growth.", "celsius": [400, 500, 600], "pressures_Pa": {"precursor": 10}}, "surfaces": {"Cl-terminated Si": {"is": "Si(100)-(2×1), with one Cl on each dimer atom", "slab's_band_edges_from_the_vacuum_eV": {"r²SCAN+rVV10": {"highest_filled": -6.22, "lowest_empty": -4.71}, "HSE06-D3(BJ)": {"highest_filled": -6.55, "lowest_empty": -4.6}}}, "SiO₂": {"is": "amorphous SiO₂ with 4.1 OH per nm²", "note": "This is one patch of 1.5 nm² of one glass, whose sites differ from each other and from other patches'. It has strained small rings, and hollows about 5 Å deep.", "slab's_band_edges_from_the_vacuum_eV": {"r²SCAN+rVV10": {"highest_filled": -8.15, "lowest_empty": -1.93}, "HSE06-D3(BJ)": {"highest_filled": -9.09, "lowest_empty": -1.75}}}}, "precursor_on_the_clean_surfaces": {"Cl-terminated Si": {"cell": "1.18 nm², 80 atoms before the gas, 2×2 k-points and 510 eV", "whole_molecule": {"held_by": "no bond or hydrogen bond, going by distances", "shortest_distances_Å": {"its P to the face's Cl": 3.6}, "binding_energy_eV": {"r²SCAN+rVV10": -0.15, "rev-vdW-DF2": -0.14, "optB88-vdW": -0.19, "HSE06-D3(BJ)": -0.18, "ωB97M-V": -0.16, "spread": "0.05 eV (33%)"}, "vibrations": "calculated", "desorption": {"log10_prefactor_per_second_at_500_C": 12.9, "log10_rate_constant_per_second": {"r²SCAN+rVV10": [13.0, 13.0, 13.0], "rev-vdW-DF2": [13.1, 13.1, 13.1], "optB88-vdW": [12.7, 12.7, 12.7], "HSE06-D3(BJ)": [12.8, 12.8, 12.8], "ωB97M-V": [12.9, 12.9, 12.9], "spread": [0.4, 0.4, 0.4]}}}, "fastest_reaction_by_r²SCAN+rVV10_at_500_C": {"equation": "Cl* + PH₃ → PH₂* + HCl", "sort": "condensation of its P–H with the face's Cl", "lengths_at_its_top_Å": {"Cl–Si, parting": 3.7, "H–P, parting": 1.64, "H–Cl, forming": 1.58, "P–Si, forming": 2.26}, "barrier_eV": {"r²SCAN+rVV10": 0.94, "rev-vdW-DF2": 0.92, "optB88-vdW": 1.0, "HSE06-D3(BJ)": 0.87, "ωB97M-V": 1.13, "spread": "0.26 eV (28%)"}, "top_eV": {"r²SCAN+rVV10": 0.8, "rev-vdW-DF2": 0.78, "optB88-vdW": 0.81, "HSE06-D3(BJ)": 0.69, "ωB97M-V": 0.97, "spread": "0.28 eV (35%)"}, "reaction_energy_with_the_by_product_in_the_gas_eV": {"r²SCAN+rVV10": 0.46, "rev-vdW-DF2": 0.42, "optB88-vdW": 0.45, "HSE06-D3(BJ)": 0.34, "ωB97M-V": 0.46, "spread": "0.12 eV (26%)"}, "desorption_barrier_of_the_by_product_eV": "The products lie under 0.1 eV higher apart than where the path ended, which may be a strained state.", "vibrations": "calculated", "log10_prefactor_per_second_at_500_C": 10.1}, "log10_rate_of_the_fastest_reaction_per_site_per_second": {"r²SCAN+rVV10": [-4.9, -4.1, -3.5], "rev-vdW-DF2": [-4.8, -4.0, -3.4], "optB88-vdW": [-5.0, -4.2, -3.5], "HSE06-D3(BJ)": [-4.1, -3.4, -2.8], "ωB97M-V": [-6.2, -5.2, -4.4], "spread": [2.1, 1.8, 1.6]}, "other_reactions": [{"equation": "PH₃ → PH₂* + H*, opening one of the face's Si–Si bonds", "r²SCAN+rVV10": {"top_eV": 1.62, "reaction_energy_eV": 0.41}, "notes_on_the_results": {"doubts": ["At 500 °C its product mostly falls back."]}}]}, "SiO₂": {"cell": "1.45 nm², 101 atoms before the gas, 1×1 k-points and 540 eV", "whole_molecule": {"held_by": "1 hydrogen bond between its P and the face's H", "shortest_distances_Å": {"its P to the face's H": 2.31}, "bader_charge_of_the_bound_molecule_e": 0.07, "binding_energy_eV": {"r²SCAN+rVV10": -0.48, "rev-vdW-DF2": -0.47, "optB88-vdW": -0.56, "HSE06-D3(BJ)": -0.56, "ωB97M-V": -0.46, "spread": "0.10 eV (21%)"}, "vibrations": "calculated", "desorption": {"log10_prefactor_per_second_at_500_C": 14.3, "log10_rate_constant_per_second": {"r²SCAN+rVV10": [12.0, 12.3, 12.5], "rev-vdW-DF2": [12.1, 12.4, 12.6], "optB88-vdW": [11.4, 11.8, 12.1], "HSE06-D3(BJ)": [11.4, 11.8, 12.1], "ωB97M-V": [12.1, 12.4, 12.6], "spread": [0.7, 0.6, 0.5]}}}, "fastest_reaction_by_r²SCAN+rVV10_at_500_C": {"equation": "O–H* + PH₃ → O–PH₂* + H₂", "sort": "exchange of its H with the face's O–H", "lengths_at_its_top_Å": {"O–H, parting": 1.14, "P–H, parting": 1.73, "H–H, forming": 1.12, "P–O, forming": 1.93}, "barrier_eV": {"r²SCAN+rVV10": 2.99, "rev-vdW-DF2": 2.85, "optB88-vdW": 2.92, "HSE06-D3(BJ)": 3.07, "ωB97M-V": 3.19, "spread": "0.34 eV (11%)"}, "top_eV": {"r²SCAN+rVV10": 2.51, "rev-vdW-DF2": 2.38, "optB88-vdW": 2.36, "HSE06-D3(BJ)": 2.51, "ωB97M-V": 2.73, "spread": "0.37 eV (15%)"}, "reaction_energy_with_the_by_product_in_the_gas_eV": {"r²SCAN+rVV10": 0.12, "rev-vdW-DF2": 0.05, "optB88-vdW": -0.04, "HSE06-D3(BJ)": 0.1, "ωB97M-V": 0.13, "spread": "0.17 eV (142%)"}, "desorption_barrier_of_the_by_product_eV": {"r²SCAN+rVV10": 0.07, "rev-vdW-DF2": 0.06, "optB88-vdW": 0.08, "HSE06-D3(BJ)": 0.07, "ωB97M-V": 0.08, "spread": "0.02 eV"}, "vibrations": "calculated", "log10_prefactor_per_second_at_500_C": 11.0}, "log10_rate_of_the_fastest_reaction_per_site_per_second": {"r²SCAN+rVV10": [-17.0, -15.3, -13.4], "rev-vdW-DF2": [-16.7, -14.4, -12.7], "optB88-vdW": [-16.6, -14.3, -12.5], "HSE06-D3(BJ)": [-16.5, -15.3, -13.4], "ωB97M-V": [-17.4, -16.5, -14.7], "spread": [0.9, 2.2, 2.2]}, "other_reactions": [{"equation": "PH₃ → PH₂* + H*, with the H going to the face's O, opening one of the face's Si–O bonds", "r²SCAN+rVV10": {"top_eV": 1.92, "reaction_energy_eV": 0.66}, "notes_on_the_results": {"doubts": ["At 500 °C its product mostly falls back."]}}]}}, "comparison": {"about": "These are calculated steps on ideal slabs, and no forecast of whether or where a film grows, even where the methods agree. A rule that we built on such steps called 22 of 50 published cases of selective deposition rightly (44%), where always saying “no selectivity” gets 25. What follows comes from the same states as the rates above. The precursor's uptake is how often an empty site gains it for at least a second. Where the bound molecule stays that long, every collision is assumed to count, less any that a calculated saddle before that state turns back. Otherwise it's the collisions times the chance of its likeliest reaction that leaves its central atom there. It has a range where a product can fall back or carry that atom off, or where the whole molecule, if it ignored its neighbours, would fill most sites but leaves within a second, as the further step that uses that state up takes a second or no time. Where r²SCAN+rVV10 has a by-product leave within that second, its calculated exit is the further step, and gives no range.", "log10_of_the_precursor's_uptake_on_Cl-terminated Si_over_that_on_SiO₂": {"r²SCAN+rVV10": ["8.1 to 12.0", "7.0 to 11.2", "6.2 to 10.0"], "rev-vdW-DF2": ["7.7 to 11.9", "6.7 to 10.4", "5.8 to 9.3"], "optB88-vdW": ["7.7 to 11.5", "6.6 to 10.1", "5.8 to 9.0"], "HSE06-D3(BJ)": ["8.3 to 12.4", "7.2 to 11.9", "6.3 to 10.6"], "ωB97M-V": ["8.2 to 11.1", "7.1 to 11.3", "6.2 to 10.3"], "spread": [1.3, 1.8, 1.6]}, "at_500_C": "By r²SCAN+rVV10, on Cl-terminated Si the precursor is taken up by reacting (Cl* + PH₃ → PH₂* + HCl), at about 10^-4 s⁻¹. On SiO₂ the precursor is taken up by reacting (O–H* + PH₃ → O–PH₂* + H₂), at under 10^-10 s⁻¹. Its calculated uptake is at least tenfold faster on Cl-terminated Si by all 5 methods. It's under 10^-4 s⁻¹ on both by r²SCAN+rVV10, rev-vdW-DF2, optB88-vdW and ωB97M-V."}, "run_times": {"about": "Measured hours of all the calculations that this pair draws on, most of which other records share. A card is a GPU.", "programs": ["dft", "dft", "PET-MAD-S 1.6.0", "simple-dftd3 1.7"], "r²SCAN+rVV10": {"core_hours": 72.08}, "rev-vdW-DF2": {"core_hours": 5.5}, "optB88-vdW": {"core_hours": 8.69}, "HSE06-D3(BJ)": {"core_hours": 18.2}, "ωB97M-V": {"core_hours": 96.36, "card_hours": 0.01}, "searches, and other runs": {"core_hours": 98.49, "card_hours": 0.13}}}